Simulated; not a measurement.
{"formula": "AgSnAsS4", "space_group": "Imma", "property": "phonon spectrum", "method": {"name": "harmonic phonons by finite displacements in r²SCAN", "program": "Our DFT code for the forces and phonopy 4.13 for the interpolation, with our own scripts for the force constants and sums", "known_error": "In our tests of r²SCAN, 11 of 136 crystals with a measured structure had an imaginary mode, and in 7 crystals whose lowest mode was at 20i to 73i cm⁻¹, VASP's lay within 9 cm⁻¹ of it."}, "notes": ["The force constants are from frozen waves at 5 distinct wavevectors, on a superlattice that is at least 15 Å across.", "The LO–TO splitting is from Born charges and ε∞ found by perturbation theory in our DFT code with r²SCAN.", "The zone's boundary is listed only where a wave doubles the cell.", "The dispersion's lines are in the reciprocal axes of the conventional cell, and run from Γ up to the wave that doubles the primitive cell. A point with * is interpolated, which is least sure for the lowest branches, and can make a real mode imaginary. At ζ = 0 the longitudinal modes have their shift for that direction.", "A negative frequency is an imaginary one.", "Wavevectors q are in the reciprocal axes of the conventional cell.", "The values leave out spin–orbit coupling.", "The remaining notes are on the crystal's structure and ground state.", "r²SCAN puts Cu's and Ag's filled d levels too high, so such a compound's gap is typically 0.6 to 1.1 eV too narrow, and can close."], "caution": "Some of these results are doubtful; see the notes after them.", "values": {"has_imaginary_modes": true, "most_imaginary_frequency_cm-1": -108, "most_imaginary_at": "q = (0, 1/2, 1/2)", "highest_frequency_cm-1": 340, "optical_frequencies_at_gamma_cm-1": [-82, -47, 62, 64, 66, 69, 69, 70, 72, 74, 81, 95, 114, 130, 135, 167, 176, 187, 193, 197, 211, 211, 212, 226, 228, 230, 232, 232, 245, 249, 251, 293, 299, 305, 310, 317, 327, 329, 336], "frequencies_at_zone_boundary_cm-1": {"q = (0, 1/2, 1/2)": [-108, -59, 37, 38, 47, 56, 58, 68, 70, 75, 80, 81, 96, 99, 110, 125, 130, 142, 148, 149, 160, 182, 196, 209, 211, 222, 223, 224, 237, 245, 257, 259, 269, 276, 290, 294, 297, 307, 307, 320, 332, 339], "q = (0, 0, 1)": [-103, -73, 41, 45, 53, 57, 67, 71, 74, 76, 78, 86, 103, 110, 112, 114, 118, 131, 140, 148, 158, 172, 178, 197, 219, 219, 240, 241, 246, 249, 256, 259, 274, 278, 282, 299, 310, 310, 312, 316, 323, 328], "q = (1/2, 0, 1/2)": [33, 39, 53, 55, 60, 62, 66, 68, 70, 81, 82, 88, 98, 112, 115, 116, 122, 124, 148, 156, 156, 180, 197, 205, 215, 216, 227, 238, 244, 246, 256, 262, 264, 269, 294, 295, 298, 304, 317, 321, 322, 340], "q = (1/2, 1/2, 0)": [45, 45, 48, 48, 61, 61, 77, 77, 79, 79, 87, 87, 110, 110, 120, 120, 125, 125, 164, 164, 172, 172, 175, 175, 217, 217, 225, 225, 251, 251, 262, 262, 266, 266, 290, 290, 309, 309, 316, 316, 324, 324]}, "dispersion_cm-1": {"(ζ, 0, 0)": {"ζ = 0": [-82, 0, 0, 0, 62, 63, 64, 66, 69, 70, 71, 74, 81, 95, 115, 130, 134, 167, 171, 187, 193, 197, 211, 211, 212, 221, 226, 228, 230, 232, 233, 245, 249, 251, 293, 299, 305, 317, 324, 327, 329, 336], "ζ = 1/2*": [42, 42, 49, 58, 61, 61, 65, 71, 74, 78, 91, 98, 101, 107, 117, 118, 122, 130, 153, 158, 162, 178, 183, 198, 215, 216, 222, 239, 241, 251, 254, 264, 265, 266, 293, 295, 307, 309, 316, 320, 325, 333], "ζ = 1": [-103, -73, 41, 45, 53, 57, 67, 71, 74, 76, 78, 86, 103, 110, 112, 114, 118, 131, 140, 148, 158, 172, 178, 197, 219, 219, 240, 241, 246, 249, 256, 259, 274, 278, 282, 299, 310, 310, 312, 316, 323, 328]}, "(0, ζ, 0)": {"ζ = 0": [-82, -47, 0, 0, 0, 62, 64, 66, 69, 69, 72, 72, 74, 81, 95, 115, 130, 135, 173, 176, 187, 193, 197, 211, 211, 213, 228, 230, 232, 233, 245, 249, 251, 284, 293, 299, 305, 310, 317, 329, 331, 336], "ζ = 1/2*": [-87, -65, 38, 44, 47, 60, 60, 66, 71, 76, 82, 89, 97, 97, 107, 114, 119, 138, 156, 157, 158, 176, 193, 198, 213, 214, 226, 228, 240, 249, 251, 262, 269, 281, 291, 293, 297, 304, 319, 324, 327, 333], "ζ = 1": [-103, -73, 41, 45, 53, 57, 67, 71, 74, 76, 78, 86, 103, 110, 112, 114, 118, 131, 140, 148, 158, 172, 178, 197, 219, 219, 240, 241, 246, 249, 256, 259, 274, 278, 282, 299, 310, 310, 312, 316, 323, 328]}, "(0, 0, ζ)": {"ζ = 0": [-82, -47, 0, 0, 0, 64, 65, 66, 69, 69, 70, 72, 74, 81, 97, 115, 135, 166, 167, 176, 187, 197, 210, 211, 212, 226, 228, 229, 232, 233, 245, 246, 249, 251, 293, 299, 305, 310, 325, 327, 333, 336], "ζ = 1/2*": [-93, -43, 32, 36, 54, 59, 59, 68, 72, 72, 73, 80, 90, 92, 98, 104, 115, 155, 157, 164, 171, 187, 192, 192, 219, 221, 229, 234, 238, 243, 249, 261, 265, 269, 288, 303, 304, 306, 318, 323, 324, 338], "ζ = 1": [-103, -73, 41, 45, 53, 57, 67, 71, 74, 76, 78, 86, 103, 110, 112, 114, 118, 131, 140, 148, 158, 172, 178, 197, 219, 219, 240, 241, 246, 249, 256, 259, 274, 278, 282, 299, 310, 310, 312, 316, 323, 328]}}, "density_of_states": {"bin_width_cm-1": 20, "percent_of_modes": [0, 2, 8, 11, 7, 6, 5, 5, 5, 4, 5, 6, 7, 6, 5, 7, 6, 0], "percent_imaginary": 2.3}, "mean_frequency_cm-1": null, "zero_point_energy_meV_per_atom": null, "vibrational_entropy_J_per_K_mol_atoms": null, "isochoric_heat_capacity_J_per_K_mol_atoms": null}, "structure": {"cell": {"a": 7.584, "b": 7.677, "c": 10.659}, "sites": [["Ag", "4e", 0, 0.25, 0.6339], ["Sn", "4a", 0, 0, 0], ["As", "4c", 0.25, 0.25, 0.25], ["S", "8h", 0, 0.0196, 0.2384], ["S", "8i", 0.2315, 0.25, 0.0051]], "relaxed_in": "r²SCAN", "starting_structure": "a calculated one from the Alexandria database"}, "ground_state": {"method": "r²SCAN", "program": "our DFT code", "energy_above_hull_meV_per_atom": 53, "magnetic_order": "none"}, "notes_on_the_results": {"notes": ["There are imaginary modes at 3 of the 5 wavevectors that were calculated. The lowest calculated mode is 108i cm⁻¹ at q = (0, 1/2, 1/2). It has 57% of its kinetic energy on S and 43% on As. S moves furthest. So the crystal would distort at 0 K, unless zero-point motion prevents it. Heat can make such a structure stable, which harmonic phonons can't show.", "The optical frequencies at Γ are without the shift of the longitudinal modes, which takes none above the highest.", "The sums over the modes don't count as values, since they need every mode to be real. With every imaginary mode, which is 2.3% of all, taken as a real one of the same size, the sums over the zone give a mean frequency of 176 cm⁻¹, a zero-point energy of 32.8 meV per atom, and at 298 K an entropy of 34.7 and a heat capacity of 23.1 J/(K·mol of atoms)."]}, "run_times": {"this_property": ["Our DFT code, r²SCAN single point (14 atoms, 6×6×6 k-mesh): 35 s on 4 vCPUs (AMD EPYC).", "Our DFT code, r²SCAN single point, 64 runs: from 16 s (14 atoms, 6×6×6 k-mesh) to 76 s (28 atoms, 108 k-points) on 16 vCPUs (AMD EPYC), summing to 50 min.", "Our DFT code, r²SCAN DFPT permittivity and Born charges with their ground state (14 atoms, 4×4×4 k-mesh, further k-points of its own for the field's response): 39 s on 16 vCPUs (AMD EPYC).", "phonopy, phonon spectrum and thermal properties from given force constants (14 atoms): 4 s on 4 vCPUs (AMD EPYC).", "phonopy, phonon density of states from given force constants (14 atoms): 2 s on 4 vCPUs (AMD EPYC).", "phonopy, phonon dispersion from given force constants (14 atoms): 2 s on 4 vCPUs (AMD EPYC).", "Together these used 14 vCPU-hours."]}}